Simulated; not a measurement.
{"film": "amorphous In–Ga–Zn oxide (In:Ga:Zn = 1:3:2)", "defect": "an oxygen vacancy", "method": "Plane-wave PAW DFT in VASP 6.6.1, with the potentials In_d, Ga_d_GW, Zn, O and H, at 450 eV, in a periodic amorphous cell of about 72 metal atoms, made self-consistent at the one k-point (¼, ¼, ¼). Each run begins with a rough one in PBEsol, which in a charged cell gives a BRMIX warning, as it starts from neutral atoms. Every run is a single point at a structure that r²SCAN relaxed in our DFT code, in a cell that a learned potential had quenched. A defect's structure is a minimum from a search about one site. It needn't be the lowest there, nor its charge the stable one. The cell has one defect for about 100 O, and a uniform background cancels any charge. Its O are matched to the perfect film's by the least movement, which also names any vacant site, and a distance from the defect is from the nearest of that site and its H. r²SCAN and LAK are meta-GGAs, and HSE06 is a screened hybrid. A shift is a core electron's binding energy, as XPS sees it, less its element's mean in the perfect cell. An initial-state shift has no hole, and is that of the depth of r²SCAN's 1s level, for the metals too. A shift with the hole comes from the cost in total energy of taking an electron from one atom's O 1s, In 3d, Ga 2p or Zn 2p shell and out of the cell, while the valence electrons relax, without spin, and the atoms and the other core electrons are held. That cost less the 1s level's depth is set against its mean over eight O, or two atoms of that metal, drawn at random from the perfect cell, and the difference is added to the initial-state shift. A defect's cell is aligned with the perfect one on the levels of the half of the atoms that lie furthest from the defect. The atoms described are any hydroxyl's O, the nearest metal to any H on metal and, where electrons are trapped, the nearby metal or pair of metals whose spheres gain most s electrons in r²SCAN. Beside an H, those must also match the metals that hold the electrons in our DFT code. If that leaves no O or no metal, the most changed one is added, which is that within 4 Å whose 1s level the defect moves most, up or down. In, Ga and Zn count as bonded to O within 2.65, 2.35 and 2.5 Å, and to H within 2.45, 2.2 and 2.25, and H to O within 1.3.", "film's_making": "The film is modelled by 8 cubic, periodic and stoichiometric cells of 168 atoms, with no surface and no hydrogen of their own. A learned potential cooled each from a melt, at 10 K/ps from 1,900 to 700 K, at no pressure. r²SCAN relaxed the cells to zero pressure, though a cube keeps a shear stress of about 1 GPa, and aged them: it put a vacancy (neutral, and +2) or a proton at each O, or a hydride beside each metal atom, relaxed, undid that and relaxed again, and kept any form that was over 0.04 eV lower with no O–O or metal–metal bond. A wider search can still find lower ones. A sputtered or ALD film isn't made so, and its structure may differ.", "known_errors": "An initial-state shift can have the wrong sign beside a defect: in our first 450 or so defects, r²SCAN's hole added 0.4 to 1.0 eV at a hydroxyl, and took 0.3 to 1.0 eV from a metal with trapped electrons, 0.2 ± 0.1 from a hydride's metal and 0.1 ± 0.2 from an O beside a vacancy. Beside a charged defect that was alone, with no free carriers, the shifts would be roughly 0.2 eV higher for each positive charge and lower for each negative one, which can be 100% of them, and that isn't added. The few drawn atoms leave the zero of the shifts with a hole unsure by about 0.04 eV, or 8% of a shift of 0.5 eV. In five defects' cells, a cutoff of 600 eV or four k-points moved r²SCAN's shifts by at most 0.01 eV, or 2% of their mean size. Between gases, such shifts were within about 5% of those of PySCF with all electrons, though each metal had only two or three gases. No larger cell was tried, and no second code has repeated a film.", "lab_check": "Against hydroxyls' measured O 1s shifts in eight crystalline hydroxides and oxyhydroxides, r²SCAN's were 14% (0.16 eV) off on average, mostly too small, which passes our bar of 25%. LAK's and HSE06's were 12% off. In amorphous InGaZnO₄, ZnGa₂O₄ and ZnAl₂O₄, seven separations of O 1s from a metal's line, less the same in that metal's own oxide, were 92% (0.23 eV) off in r²SCAN, which misses that bar, though the sources themselves scatter by 0.1 to 0.3 eV. The shifts of metal–metal bonds in GaSe and InSe had the right sign and were 33% too small, but are too few for a test. No shift at a vacancy or a hydride was checked.", "series": "XPS shifts: oxygen vacancies in amorphous In–Ga–Zn oxide (In:Ga:Zn = 1:3:2)", "cell": {"name": "cell 2, site 142", "atoms_with_no_defect": "In12 Ga36 Zn24 O96", "side_Å": 12.81, "film's_density_g/cm³": 5.48}, "charge": "+2", "metals_about_the_vacant_site_in_the_perfect_film": "InGa2", "atoms_within_4_Å_of_the_defect_or_described_below,_by_their_numbers_in_this_cell,_xyz_in_Å": "the vacant site: 0.00 0.00 0.00; Ga 22: 1.66 1.29 0.52; O 155: 2.18 -0.10 -0.54; O 105: 0.11 2.30 0.17; In 11: -0.39 -0.22 -2.61; O 75: -2.41 -1.14 0.40; Ga 42: -1.81 -1.08 2.13; O 98: -1.30 0.65 2.64; O 81: 1.90 0.81 2.29; O 136: 0.48 1.71 -2.56; O 109: -2.24 0.84 -2.00; O 90: 1.84 -2.51 1.10; O 89: 1.24 -1.50 -2.70; Zn 67: -1.86 -2.55 -1.13; In 8: -1.19 2.70 1.79; Ga 12: 2.91 -1.84 -0.33; O 79: -0.63 -2.37 2.48; Ga 45: -0.11 3.15 -1.52; In 1: -3.49 0.63 -0.25; O 141: -0.37 -3.68 -0.38; Ga 16: 0.32 -3.50 1.38; O 143: 2.93 2.49 -0.17; O 128: -1.87 -1.70 -2.99; O 159: -3.04 2.28 1.04; Zn 56: 0.42 0.84 3.84", "about_this_form": ["The film doesn't go back once this defect is undone, so its changes include a lasting rearrangement."], "atoms": [{"line": "O 1s of atom 136", "is": "the most changed O within 4 Å", "neighbours_(and_how_many_O_each_metal_has)": "Ga at 1.85 Å (4 O), Ga at 1.88 Å (4 O), In at 2.12 Å (5 O)", "from_the_defect_Å": 3.12, "in_the_perfect_film": "Ga at 1.82 Å (4 O), Zn at 1.97 Å (4 O), In at 2.09 Å (5 O)", "moved_from_there_Å": 0.25, "initial-state_shift_in_r²SCAN_eV": 0.29, "of_which_the_change_from_the_perfect_film_eV": 0.55, "shift_with_the_hole_eV": {"r²SCAN": 0.29, "LAK": 0.32, "HSE06": 0.31}}, {"line": "Ga 2p of atom 42", "is": "the most changed metal within 4 Å", "neighbours": "O at 1.78, 1.83, 1.88 and 2.04 Å; nearest metal Ga at 2.85 Å", "from_the_defect_Å": 3.0, "in_the_perfect_film": "O at 1.82, 1.85, 1.86 and 1.86 Å; nearest metal Ga at 3.10 Å", "moved_from_there_Å": 1.15, "initial-state_shift_in_r²SCAN_eV": 0.67, "of_which_the_change_from_the_perfect_film_eV": 0.37, "shift_with_the_hole_eV": {"r²SCAN": 0.66, "LAK": 0.68, "HSE06": 0.69}}], "other_atoms_within_4_Å": {"columns": "the atom (and its neighbours), its distance from the defect in Å, its initial-state shift in r²SCAN, and the change in that from the perfect film, in eV", "rows": ["Ga 22 (4 O) 2.16 0.24 0.22", "O 155 (InGa2) 2.25 0.03 0.13", "O 105 (InGa2, was InGaZn) 2.31 0.66 0.53", "In 11 (5 O) 2.65 0.54 0.24", "O 75 (InGaZn2) 2.69 0.72 0.16", "O 98 (InGa2Zn) 3.02 0.60 -0.06", "O 81 (Ga2Zn2, was Ga2Zn) 3.08 0.28 0.17", "O 109 (In3Zn) 3.12 -0.07 0.04", "O 90 (Ga3) 3.30 -0.15 -0.48", "O 89 (InZn2) 3.33 -0.51 0.10", "Zn 67 (4 O) 3.35 0.63 0.12", "In 8 (5 O) 3.45 0.17 0.05", "Ga 12 (5 O, was 4 O) 3.46 0.21 -0.10", "O 79 (InGa2) 3.49 0.13 -0.11", "Ga 45 (4 O) 3.50 -0.09 -0.15", "In 1 (6 O) 3.55 -0.06 0.00", "O 141 (Ga2Zn) 3.72 0.47 -0.18", "Ga 16 (4 O) 3.78 -0.11 -0.24", "O 143 (InGa2Zn, was InGaZn) 3.85 -0.01 0.11", "O 128 (In2GaZn) 3.91 0.40 -0.07", "O 159 (In2Ga) 3.94 -0.26 -0.12", "Zn 56 (5 O) 3.95 0.29 0.15"]}, "initial-state_shifts_in_r²SCAN_of_the_cell's_95_O": {"mean_change_from_the_perfect_film_of_the_14_within_4_Å_eV": 0.05, "greatest_eV": {"here": 1.0, "at_the_same_sites_in_the_perfect_film": 1.16}, "number_over_+0.8_eV": {"here": 1, "at_the_same_sites_in_the_perfect_film": 2}}, "rough_addition_to_the_shifts_beside_the_defect_if_it_were_alone,_with_no_background_or_free_carriers,_as_a_point_charge_in_the_film's_calculated_static_permittivity_eV": 0.46, "mean_seconds_for_one_hole_on_16_vCPUs,_with_the_last_two_starting_from_r²SCAN's_orbitals": {"the start in PBEsol": 252, "r²SCAN": 411, "LAK": 376, "HSE06": 2366}, "run_times": ["r²SCAN ground state, with core levels and field gradients, in VASP, 2 runs (167 to 168 atoms): 660 to 742 s each on 16 vCPUs (AMD EPYC).", "single points with a core hole in r²SCAN, then LAK, then HSE06, in VASP, 2 runs (167 atoms): 3,212 to 3,604 s each on 16 vCPUs (AMD EPYC, Intel Xeon).", "LAK ground state, with core levels and field gradients, in VASP (167 atoms): 820 s on 16 vCPUs (AMD EPYC).", "HSE06 ground state, with core levels and field gradients, in VASP (167 atoms): 3,182 s on 16 vCPUs (AMD EPYC)."]}